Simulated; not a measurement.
{"material": "amorphous Er₀.₈Ba₀.₂O₀.₈₅N₀.₃₇ on GaN", "family": "amorphous insulators on GaN and silicon carbide", "design": {"channel": "GaN", "host": "Er", "guest": "Ba", "share": 0.2, "nitrogen": 0.3}, "what": "one periodic stack of amorphous Er₀.₈Ba₀.₂O₀.₈₅N₀.₃₇ and GaN(0001), with two interfaces", "formula": "Ba9Er37Ga120H18N139O45", "method": "Quenched from the melt with the learned potential PET-MAD, and partly relaxed in r²SCAN (our DFT code) with the channel's inner planes held. The barriers use this stack's line-up, HSE06 edges for the channel, and dielectric-dependent PBE0 edges for the vibrating glass. The channel is two mirrored halves, whose backs are capped with hydrogen and face each other across a gap.", "check_against_measurements": {"summary": "Barriers for holes were compared with 18 photoemission values from three groups, mostly of simple oxides on GaN. A change of insulator within one group's values was 0.63 eV off, against 1.03 eV for predicting no change, but among the metal oxides alone it was hardly better than predicting no change. Barriers for electrons failed the same check (1.6 eV off, no better than no change), and oxynitrides, the interface's own dipole and the other properties are unchecked.", "properties": {"barrier for holes": {"bar": "missed, with an error in a change of 0.63 eV, where 0.5 was allowed and predicting no change gives 1.03", "least_change_taken_as_resolved": "0.65 eV"}}, "failed": {"barrier for electrons": "an error in a change of 1.63 eV, against a bar of 0.50 and 1.60 for predicting no change"}}, "known_limit": "Against 12 measured cases on GaN and SiC, ten of this method's conduction edges were within about 0.8 eV, as often high as low. MgO's was about 3 eV too low, and that of an oxide of Al and Ti 1.5 eV too high. So a change in the barrier for electrons between insulators was no better than predicting none. Where our DFT code holds a lanthanide's 4f shell in the core, it uses pslibrary's PAW files with an added f projector. That projector was set by agreement with VASP, so a repeat in VASP isn't wholly independent.", "caveats": ["The learned potential treated Er as Y. DFT has Er with its 4f shell in the core, so the edges leave out any 4f levels.", "By our own rule, a cell is partly crystallised if its cations' strongest Bragg peak is over half a perfect crystal's. Glassy ones have 0.15 to 0.4 of it, and some lie between.", "The hybrid's gaps of these glasses can miss those of real films by about 2 eV either way. Silica's is 9.9 eV against a measured 8.9 (Afanas'ev and Stesmans, 2000), and MgO's barriers on GaN are 2.3 eV for holes and 0.1 for electrons, against a measured 1.2 and 2.8 (Supardan and colleagues, 2019)."], "quench_ps": 13.8, "partly_crystallised": false, "strongest_bragg_peak_of_the_cations": 0.374, "barriers_ev": {"electrons": 0.367, "holes": -0.202}, "r2scan_gap_at_one_k_point_ev": 0.581, "largest_force_left_ev_angstrom": 0.198, "structure_from_learned_potential": {"lattice_angstrom": [[9.567, 5.524, 0.0], [-9.567, 5.524, 0.0], [0.0, 0.0, 49.817]], "sites_fractional": [["Ga", 0.0147, 0.5023, 0.5619], ["Ga", 0.1789, 0.8435, 0.5653], ["Ga", 0.9804, 0.9789, 0.5622], ["Ga", 0.1627, 0.3514, 0.5649], ["Ga", 0.3108, 0.6516, 0.5633], ["Ga", 0.3238, 0.1818, 0.5679], ["Ga", 0.5022, 0.5007, 0.5571], ["Ga", 0.6537, 0.8508, 0.5646], ["Ga", 0.4968, 0.0176, 0.5659], ["Ga", 0.6523, 0.302, 0.5671], ["Ga", 0.8366, 0.6528, 0.5642], ["Ga", 0.8453, 0.1725, 0.5632], ["N", 0.1637, 0.6758, 0.5484], ["N", 0.3321, 0.0175, 0.5511], ["N", 0.1505, 0.167, 0.5536], ["N", 0.3373, 0.5002, 0.5491], ["N", 0.4801, 0.8325, 0.5529], ["N", 0.5013, 0.3325, 0.5519], ["N", 0.669, 0.6751, 0.5553], ["N", 0.8257, 0.9963, 0.5497], ["N", 0.6727, 0.1589, 0.5489], ["N", 0.8282, 0.4818, 0.5531], ["N", 0.9993, 0.8235, 0.5507], ["N", 0.0007, 0.3354, 0.5475], ["Ga", 0.166, 0.6685, 0.5102], ["Ga", 0.3332, 0.0021, 0.5121], ["Ga", 0.1648, 0.167, 0.5126], ["Ga", 0.3317, 0.4996, 0.5099], ["Ga", 0.4963, 0.8341, 0.5122], ["Ga", 0.5, 0.3298, 0.5113], ["Ga", 0.6691, 0.67, 0.511], ["Ga", 0.8327, 0.0007, 0.5108], ["Ga", 0.6677, 0.1657, 0.5109], ["Ga", 0.8324, 0.4955, 0.5123], ["Ga", 0.0016, 0.8321, 0.5114], ["Ga", 0.9995, 0.3328, 0.5098], ["N", 0.0, 0.5, 0.4982], ["N", 0.1667, 0.8333, 0.4982], ["N", 0.0, 0.0, 0.4982], ["N", 0.1667, 0.3333, 0.4982], ["N", 0.3333, 0.6667, 0.4982], ["N", 0.3333, 0.1667, 0.4982], ["N", 0.5, 0.5, 0.4982], ["N", 0.6667, 0.8333, 0.4982], ["N", 0.5, 0.0, 0.4982], ["N", 0.6667, 0.3333, 0.4982], ["N", 0.8333, 0.6667, 0.4982], ["N", 0.8333, 0.1667, 0.4982], ["Ga", 0.0, 0.5, 0.4589], ["Ga", 0.1667, 0.8333, 0.4589], ["Ga", 0.0, 0.0, 0.4589], ["Ga", 0.1667, 0.3333, 0.4589], ["Ga", 0.3333, 0.6667, 0.4589], ["Ga", 0.3333, 0.1667, 0.4589], ["Ga", 0.5, 0.5, 0.4589], ["Ga", 0.6667, 0.8333, 0.4589], ["Ga", 0.5, 0.0, 0.4589], ["Ga", 0.6667, 0.3333, 0.4589], ["Ga", 0.8333, 0.6667, 0.4589], ["Ga", 0.8333, 0.1667, 0.4589], ["N", 0.1667, 0.6667, 0.4461], ["N", 0.3333, 1.0, 0.4461], ["N", 0.1667, 0.1667, 0.4461], ["N", 0.3333, 0.5, 0.4461], ["N", 0.5, 0.8333, 0.4461], ["N", 0.5, 0.3333, 0.4461], ["N", 0.6667, 0.6667, 0.4461], ["N", 0.8333, 1.0, 0.4461], ["N", 0.6667, 0.1667, 0.4461], ["N", 0.8333, 0.5, 0.4461], ["N", 0.0, 0.8333, 0.4461], ["N", 1.0, 0.3333, 0.4461], ["Ga", 0.1667, 0.6667, 0.4068], ["Ga", 0.3333, 1.0, 0.4068], ["Ga", 0.1667, 0.1667, 0.4068], ["Ga", 0.3333, 0.5, 0.4068], ["Ga", 0.5, 0.8333, 0.4068], ["Ga", 0.5, 0.3333, 0.4068], ["Ga", 0.6667, 0.6667, 0.4068], ["Ga", 0.8333, 1.0, 0.4068], ["Ga", 0.6667, 0.1667, 0.4068], ["Ga", 0.8333, 0.5, 0.4068], ["Ga", 0.0, 0.8333, 0.4068], ["Ga", 1.0, 0.3333, 0.4068], ["N", 0.0, 0.5, 0.394], ["N", 0.1667, 0.8333, 0.394], ["N", 0.0, 0.0, 0.394], ["N", 0.1667, 0.3333, 0.394], ["N", 0.3333, 0.6667, 0.394], ["N", 0.3333, 0.1667, 0.394], ["N", 0.5, 0.5, 0.394], ["N", 0.6667, 0.8333, 0.394], ["N", 0.5, 0.0, 0.394], ["N", 0.6667, 0.3333, 0.394], ["N", 0.8333, 0.6667, 0.394], ["N", 0.8333, 0.1667, 0.394], ["Ga", 0.0, 0.5, 0.3547], ["Ga", 0.1667, 0.8333, 0.3547], ["Ga", 0.0, 0.0, 0.3547], ["Ga", 0.1667, 0.3333, 0.3547], ["Ga", 0.3333, 0.6667, 0.3547], ["Ga", 0.3333, 0.1667, 0.3547], ["Ga", 0.5, 0.5, 0.3547], ["Ga", 0.6667, 0.8333, 0.3547], ["Ga", 0.5, 0.0, 0.3547], ["Ga", 0.6667, 0.3333, 0.3547], ["Ga", 0.8333, 0.6667, 0.3547], ["Ga", 0.8333, 0.1667, 0.3547], ["N", 0.1667, 0.6667, 0.3418], ["N", 0.3333, 1.0, 0.3418], ["N", 0.1667, 0.1667, 0.3418], ["N", 0.3333, 0.5, 0.3418], ["N", 0.5, 0.8333, 0.3418], ["N", 0.5, 0.3333, 0.3418], ["N", 0.6667, 0.6667, 0.3418], ["N", 0.8333, 1.0, 0.3418], ["N", 0.6667, 0.1667, 0.3418], ["N", 0.8333, 0.5, 0.3418], ["N", 0.0, 0.8333, 0.3418], ["N", 1.0, 0.3333, 0.3418], ["H", 0.3333, 1.0, 0.3214], ["H", 0.1667, 0.1667, 0.3214], ["H", 0.3333, 0.5, 0.3214], ["H", 0.5, 0.8333, 0.3214], ["H", 0.6667, 0.6667, 0.3214], ["H", 0.6667, 0.1667, 0.3214], ["H", 0.8333, 0.5, 0.3214], ["H", 0.0, 0.8333, 0.3214], ["H", 1.0, 0.3333, 0.3214], ["Ga", 0.0065, 0.5163, 0.9965], ["Ga", 0.1668, 0.8434, 0.0104], ["Ga", 0.0115, 0.0058, 0.9948], ["Ga", 0.1882, 0.3367, 0.9996], ["Ga", 0.3423, 0.6678, 0.0018], ["Ga", 0.3342, 0.1862, 0.9998], ["Ga", 0.4817, 0.4826, 0.0012], ["Ga", 0.6662, 0.8243, 0.9949], ["Ga", 0.5, 0.996, 0.9945], ["Ga", 0.6704, 0.3333, 0.9989], ["Ga", 0.8278, 0.6625, 0.0067], ["Ga", 0.8374, 0.1655, 0.0051], ["N", 0.1728, 0.6751, 0.0129], ["N", 0.3376, 0.0117, 0.0112], ["N", 0.1611, 0.1629, 0.0145], ["N", 0.3331, 0.5047, 0.016], ["N", 0.5087, 0.8379, 0.0117], ["N", 0.5088, 0.3326, 0.0144], ["N", 0.6574, 0.6565, 0.0125], ["N", 0.8365, 0.9954, 0.0099], ["N", 0.6675, 0.1638, 0.0113], ["N", 0.8381, 0.4998, 0.0127], ["N", 0.9936, 0.8337, 0.0132], ["N", 0.0089, 0.3404, 0.0065], ["Ga", 0.1679, 0.6651, 0.053], ["Ga", 0.3389, 0.0059, 0.0524], ["Ga", 0.1657, 0.1654, 0.0526], ["Ga", 0.3337, 0.5006, 0.0539], ["Ga", 0.5023, 0.835, 0.0511], ["Ga", 0.5013, 0.3336, 0.0529], ["Ga", 0.6627, 0.6656, 0.0525], ["Ga", 0.8335, 0.9965, 0.0512], ["Ga", 0.6645, 0.1658, 0.0518], ["Ga", 0.8333, 0.4979, 0.0526], ["Ga", 0.9978, 0.8351, 0.0539], ["Ga", 0.0029, 0.3352, 0.0522], ["N", 0.0, 0.5, 0.065], ["N", 0.1667, 0.8333, 0.065], ["N", 0.0, 0.0, 0.065], ["N", 0.1667, 0.3333, 0.065], ["N", 0.3333, 0.6667, 0.065], ["N", 0.3333, 0.1667, 0.065], ["N", 0.5, 0.5, 0.065], ["N", 0.6667, 0.8333, 0.065], ["N", 0.5, 0.0, 0.065], ["N", 0.6667, 0.3333, 0.065], ["N", 0.8333, 0.6667, 0.065], ["N", 0.8333, 0.1667, 0.065], ["Ga", 0.0, 0.5, 0.1043], ["Ga", 0.1667, 0.8333, 0.1043], ["Ga", 0.0, 0.0, 0.1043], ["Ga", 0.1667, 0.3333, 0.1043], ["Ga", 0.3333, 0.6667, 0.1043], ["Ga", 0.3333, 0.1667, 0.1043], ["Ga", 0.5, 0.5, 0.1043], ["Ga", 0.6667, 0.8333, 0.1043], ["Ga", 0.5, 0.0, 0.1043], ["Ga", 0.6667, 0.3333, 0.1043], ["Ga", 0.8333, 0.6667, 0.1043], ["Ga", 0.8333, 0.1667, 0.1043], ["N", 0.1667, 0.6667, 0.1171], ["N", 0.3333, 1.0, 0.1171], ["N", 0.1667, 0.1667, 0.1171], ["N", 0.3333, 0.5, 0.1171], ["N", 0.5, 0.8333, 0.1171], ["N", 0.5, 0.3333, 0.1171], ["N", 0.6667, 0.6667, 0.1171], ["N", 0.8333, 1.0, 0.1171], ["N", 0.6667, 0.1667, 0.1171], ["N", 0.8333, 0.5, 0.1171], ["N", 0.0, 0.8333, 0.1171], ["N", 1.0, 0.3333, 0.1171], ["Ga", 0.1667, 0.6667, 0.1564], ["Ga", 0.3333, 1.0, 0.1564], ["Ga", 0.1667, 0.1667, 0.1564], ["Ga", 0.3333, 0.5, 0.1564], ["Ga", 0.5, 0.8333, 0.1564], ["Ga", 0.5, 0.3333, 0.1564], ["Ga", 0.6667, 0.6667, 0.1564], ["Ga", 0.8333, 1.0, 0.1564], ["Ga", 0.6667, 0.1667, 0.1564], ["Ga", 0.8333, 0.5, 0.1564], ["Ga", 0.0, 0.8333, 0.1564], ["Ga", 1.0, 0.3333, 0.1564], ["N", 0.0, 0.5, 0.1693], ["N", 0.1667, 0.8333, 0.1693], ["N", 0.0, 0.0, 0.1693], ["N", 0.1667, 0.3333, 0.1693], ["N", 0.3333, 0.6667, 0.1693], ["N", 0.3333, 0.1667, 0.1693], ["N", 0.5, 0.5, 0.1693], ["N", 0.6667, 0.8333, 0.1693], ["N", 0.5, 0.0, 0.1693], ["N", 0.6667, 0.3333, 0.1693], ["N", 0.8333, 0.6667, 0.1693], ["N", 0.8333, 0.1667, 0.1693], ["Ga", 0.0, 0.5, 0.2085], ["Ga", 0.1667, 0.8333, 0.2085], ["Ga", 0.0, 0.0, 0.2085], ["Ga", 0.1667, 0.3333, 0.2085], ["Ga", 0.3333, 0.6667, 0.2085], ["Ga", 0.3333, 0.1667, 0.2085], ["Ga", 0.5, 0.5, 0.2085], ["Ga", 0.6667, 0.8333, 0.2085], ["Ga", 0.5, 0.0, 0.2085], ["Ga", 0.6667, 0.3333, 0.2085], ["Ga", 0.8333, 0.6667, 0.2085], ["Ga", 0.8333, 0.1667, 0.2085], ["N", 0.1667, 0.6667, 0.2214], ["N", 0.3333, 1.0, 0.2214], ["N", 0.1667, 0.1667, 0.2214], ["N", 0.3333, 0.5, 0.2214], ["N", 0.5, 0.8333, 0.2214], ["N", 0.5, 0.3333, 0.2214], ["N", 0.6667, 0.6667, 0.2214], ["N", 0.8333, 1.0, 0.2214], ["N", 0.6667, 0.1667, 0.2214], ["N", 0.8333, 0.5, 0.2214], ["N", 0.0, 0.8333, 0.2214], ["N", 1.0, 0.3333, 0.2214], ["H", 0.3333, 1.0, 0.2419], ["H", 0.1667, 0.1667, 0.2419], ["H", 0.3333, 0.5, 0.2419], ["H", 0.5, 0.8333, 0.2419], ["H", 0.6667, 0.6667, 0.2419], ["H", 0.6667, 0.1667, 0.2419], ["H", 0.8333, 0.5, 0.2419], ["H", 0.0, 0.8333, 0.2419], ["H", 1.0, 0.3333, 0.2419], ["O", 0.2135, 0.2893, 0.7786], ["Er", 0.2021, 0.0796, 0.6821], ["Er", 0.572, 0.1664, 0.9321], ["Er", 0.8683, 0.8575, 0.9346], ["Ba", 0.6339, 0.7771, 0.6774], ["Ba", 0.2845, 0.3664, 0.7258], ["O", 0.2329, 0.7251, 0.9153], ["Ba", 0.5623, 0.8115, 0.7519], ["O", 0.0286, 0.5762, 0.9611], ["O", 0.0997, 0.4157, 0.7441], ["O", 0.9555, 0.7658, 0.8294], ["Er", 0.7021, 0.7211, 0.6136], ["Er", 0.4881, 0.7241, 0.9327], ["O", 0.1958, 0.1569, 0.8456], ["O", 0.8823, 0.213, 0.8538], ["O", 0.7412, 0.0312, 0.6625], ["N", 0.5951, 0.0768, 0.8625], ["O", 0.6785, 0.6293, 0.7762], ["N", 0.2246, 0.8629, 0.6027], ["O", 0.3218, 0.6439, 0.9649], ["Er", 0.9303, 0.1895, 0.6804], ["O", 0.8256, 0.645, 0.924], ["O", 0.6266, 0.7221, 0.8328], ["N", 0.0315, 0.1235, 0.7141], ["O", 0.8105, 0.7189, 0.6498], ["N", 0.172, 0.5111, 0.5903], ["N", 0.905, 0.2009, 0.6002], ["O", 0.9344, 0.0115, 0.823], ["N", 0.4559, 0.277, 0.9239], ["O", 0.3663, 0.0216, 0.668], ["Ba", 0.6151, 0.2087, 0.6918], ["O", 0.3227, 0.8297, 0.8406], ["O", 0.1198, 0.0032, 0.6434], ["Ba", 0.0153, 0.3649, 0.9352], ["O", 0.1583, 0.2918, 0.9034], ["O", 0.8252, 0.6216, 0.6014], ["Ba", 0.4773, 0.4437, 0.8005], ["O", 0.0297, 0.6115, 0.6446], ["N", 0.9147, 0.596, 0.7513], ["N", 0.6113, 0.3379, 0.8367], ["Er", 0.0107, 0.4032, 0.6249], ["O", 0.6767, 0.3465, 0.9623], ["O", 0.0861, 0.6163, 0.7991], ["Er", 0.062, 0.1282, 0.6161], ["Er", 0.3162, 0.858, 0.7027], ["Er", 0.3437, 0.3833, 0.6413], ["Er", 0.7457, 0.3114, 0.8677], ["O", 0.8537, 0.2646, 0.7146], ["N", 0.0616, 0.0137, 0.9583], ["Er", 0.707, 0.0971, 0.6217], ["O", 0.3243, 0.0677, 0.7933], ["Er", 0.9595, 0.9098, 0.7312], ["N", 0.8591, 0.9094, 0.89], ["Er", 0.2415, 0.7789, 0.9554], ["O", 0.7924, 0.4899, 0.698], ["O", 0.143, 0.9178, 0.7131], ["Er", 0.3798, 0.8837, 0.8828], ["Er", 0.2416, 0.2103, 0.9363], ["O", 0.9333, 0.9171, 0.5989], ["Er", 0.7499, 0.0439, 0.8871], ["O", 0.3868, 0.6403, 0.7857], ["Er", 0.6562, 0.7194, 0.8774], ["Er", 0.4713, 0.1075, 0.8302], ["N", 0.5499, 0.831, 0.8925], ["Er", 0.4152, 0.7, 0.8272], ["Er", 0.0915, 0.68, 0.8406], ["Er", 0.1446, 0.0983, 0.7993], ["Ba", 0.4276, 0.3301, 0.8758], ["Er", 0.9947, 0.5136, 0.7207], ["O", 0.6386, 0.8771, 0.6022], ["O", 0.932, 0.288, 0.7903], ["Er", 0.4877, 0.1265, 0.7635], ["O", 0.8, 0.9885, 0.773], ["N", 0.6711, 0.7732, 0.9589], ["Er", 0.3521, 0.0687, 0.6226], ["O", 0.9563, 0.5204, 0.8723], ["O", 0.5306, 0.5724, 0.9098], ["Er", 0.0095, 0.661, 0.9046], ["O", 0.3872, 0.7359, 0.6824], ["O", 0.6077, 0.1063, 0.7963], ["N", 0.3005, 0.2302, 0.6055], ["N", 0.4619, 0.9666, 0.9574], ["Er", 0.8194, 0.8037, 0.8012], ["O", 0.7386, 0.7581, 0.722], ["O", 0.781, 0.2256, 0.9118], ["Er", 0.8162, 0.5216, 0.6555], ["Er", 0.1111, 0.3005, 0.8593], ["Er", 0.6094, 0.4877, 0.9407], ["Er", 0.8012, 0.1056, 0.8118], ["Er", 0.0213, 0.7947, 0.6229], ["O", 0.0207, 0.906, 0.7735], ["Er", 0.7153, 0.5548, 0.7359], ["O", 0.1945, 0.7025, 0.733], ["O", 0.4855, 0.0002, 0.7301], ["O", 0.5605, 0.3377, 0.7517], ["Er", 0.0201, 0.9425, 0.8591], ["Er", 0.1622, 0.4641, 0.789], ["O", 0.4999, 0.5974, 0.634], ["Ba", 0.3322, 0.7222, 0.6318], ["O", 0.1223, 0.8312, 0.8773], ["N", 0.5567, 0.1509, 0.5975], ["N", 0.5106, 0.1198, 0.8811], ["N", 0.2387, 0.4901, 0.8357], ["Ba", 0.8048, 0.4359, 0.7948], ["N", 0.1083, 0.301, 0.6492], ["O", 0.3693, 0.2999, 0.6798], ["Er", 0.1123, 0.7608, 0.7666], ["N", 0.3381, 0.3432, 0.9741], ["O", 0.8004, 0.3117, 0.6475], ["Er", 0.9329, 0.1982, 0.748]]}, "structure_after_r2scan": {"lattice_angstrom": [[9.567, 5.524, 0.0], [-9.567, 5.524, 0.0], [0.0, 0.0, 49.817]], "sites_fractional": [["Ga", 0.0143, 0.5019, 0.5625], ["Ga", 0.1785, 0.8438, 0.5659], ["Ga", 0.9822, 0.981, 0.5629], ["Ga", 0.1618, 0.3513, 0.5652], ["Ga", 0.3101, 0.6512, 0.5638], ["Ga", 0.3224, 0.1797, 0.5686], ["Ga", 0.5019, 0.5006, 0.5573], ["Ga", 0.6558, 0.8508, 0.5652], ["Ga", 0.4977, 0.0167, 0.5663], ["Ga", 0.652, 0.3025, 0.5672], ["Ga", 0.8376, 0.6556, 0.5639], ["Ga", 0.8456, 0.1728, 0.5638], ["N", 0.1638, 0.6758, 0.5487], ["N", 0.3328, 0.0166, 0.5513], ["N", 0.1516, 0.1676, 0.5536], ["N", 0.3367, 0.5002, 0.5493], ["N", 0.4815, 0.8321, 0.5534], ["N", 0.5002, 0.3315, 0.5522], ["N", 0.6689, 0.6753, 0.5548], ["N", 0.8268, 0.9971, 0.55], ["N", 0.6729, 0.1599, 0.5492], ["N", 0.8283, 0.483, 0.5531], ["N", 0.0003, 0.8258, 0.5507], ["N", 0.0001, 0.3352, 0.5476], ["Ga", 0.1659, 0.6686, 0.5106], ["Ga", 0.3332, 0.0021, 0.5124], ["Ga", 0.1647, 0.1671, 0.5129], ["Ga", 0.3318, 0.4996, 0.5102], ["Ga", 0.4963, 0.834, 0.5126], ["Ga", 0.4998, 0.3298, 0.5116], ["Ga", 0.669, 0.6702, 0.5114], ["Ga", 0.8328, 0.0007, 0.5112], ["Ga", 0.6679, 0.1657, 0.5112], ["Ga", 0.8325, 0.4954, 0.5125], ["Ga", 0.0019, 0.8325, 0.5116], ["Ga", 0.9995, 0.3329, 0.51], ["N", 0.0, 0.5, 0.4982], ["N", 0.1667, 0.8333, 0.4982], ["N", 0.0, 0.0, 0.4982], ["N", 0.1667, 0.3333, 0.4982], ["N", 0.3333, 0.6667, 0.4982], ["N", 0.3333, 0.1667, 0.4982], ["N", 0.5, 0.5, 0.4982], ["N", 0.6667, 0.8333, 0.4982], ["N", 0.5, 0.0, 0.4982], ["N", 0.6667, 0.3333, 0.4982], ["N", 0.8333, 0.6667, 0.4982], ["N", 0.8333, 0.1667, 0.4982], ["Ga", 0.0, 0.5, 0.4589], ["Ga", 0.1667, 0.8333, 0.4589], ["Ga", 0.0, 0.0, 0.4589], ["Ga", 0.1667, 0.3333, 0.4589], ["Ga", 0.3333, 0.6667, 0.4589], ["Ga", 0.3333, 0.1667, 0.4589], ["Ga", 0.5, 0.5, 0.4589], ["Ga", 0.6667, 0.8333, 0.4589], ["Ga", 0.5, 0.0, 0.4589], ["Ga", 0.6667, 0.3333, 0.4589], ["Ga", 0.8333, 0.6667, 0.4589], ["Ga", 0.8333, 0.1667, 0.4589], ["N", 0.1667, 0.6667, 0.4461], ["N", 0.3333, 1.0, 0.4461], ["N", 0.1667, 0.1667, 0.4461], ["N", 0.3333, 0.5, 0.4461], ["N", 0.5, 0.8333, 0.4461], ["N", 0.5, 0.3333, 0.4461], ["N", 0.6667, 0.6667, 0.4461], ["N", 0.8333, 1.0, 0.4461], ["N", 0.6667, 0.1667, 0.4461], ["N", 0.8333, 0.5, 0.4461], ["N", 0.0, 0.8333, 0.4461], ["N", 1.0, 0.3333, 0.4461], ["Ga", 0.1667, 0.6667, 0.4068], ["Ga", 0.3333, 1.0, 0.4068], ["Ga", 0.1667, 0.1667, 0.4068], ["Ga", 0.3333, 0.5, 0.4068], ["Ga", 0.5, 0.8333, 0.4068], ["Ga", 0.5, 0.3333, 0.4068], ["Ga", 0.6667, 0.6667, 0.4068], ["Ga", 0.8333, 1.0, 0.4068], ["Ga", 0.6667, 0.1667, 0.4068], ["Ga", 0.8333, 0.5, 0.4068], ["Ga", 0.0, 0.8333, 0.4068], ["Ga", 1.0, 0.3333, 0.4068], ["N", 0.0, 0.5, 0.394], ["N", 0.1667, 0.8333, 0.394], ["N", 0.0, 0.0, 0.394], ["N", 0.1667, 0.3333, 0.394], ["N", 0.3333, 0.6667, 0.394], ["N", 0.3333, 0.1667, 0.394], ["N", 0.5, 0.5, 0.394], ["N", 0.6667, 0.8333, 0.394], ["N", 0.5, 0.0, 0.394], ["N", 0.6667, 0.3333, 0.394], ["N", 0.8333, 0.6667, 0.394], ["N", 0.8333, 0.1667, 0.394], ["Ga", 0.0, 0.5, 0.3547], ["Ga", 0.1667, 0.8333, 0.3547], ["Ga", 0.0, 0.0, 0.3547], ["Ga", 0.1667, 0.3333, 0.3547], ["Ga", 0.3333, 0.6667, 0.3547], ["Ga", 0.3333, 0.1667, 0.3547], ["Ga", 0.5, 0.5, 0.3547], ["Ga", 0.6667, 0.8333, 0.3547], ["Ga", 0.5, 0.0, 0.3547], ["Ga", 0.6667, 0.3333, 0.3547], ["Ga", 0.8333, 0.6667, 0.3547], ["Ga", 0.8333, 0.1667, 0.3547], ["N", 0.1667, 0.6667, 0.3418], ["N", 0.3333, 1.0, 0.3418], ["N", 0.1667, 0.1667, 0.3418], ["N", 0.3333, 0.5, 0.3418], ["N", 0.5, 0.8333, 0.3418], ["N", 0.5, 0.3333, 0.3418], ["N", 0.6667, 0.6667, 0.3418], ["N", 0.8333, 1.0, 0.3418], ["N", 0.6667, 0.1667, 0.3418], ["N", 0.8333, 0.5, 0.3418], ["N", 0.0, 0.8333, 0.3418], ["N", 1.0, 0.3333, 0.3418], ["H", 0.3333, 1.0, 0.3214], ["H", 0.1667, 0.1667, 0.3214], ["H", 0.3333, 0.5, 0.3214], ["H", 0.5, 0.8333, 0.3214], ["H", 0.6667, 0.6667, 0.3214], ["H", 0.6667, 0.1667, 0.3214], ["H", 0.8333, 0.5, 0.3214], ["H", 0.0, 0.8333, 0.3214], ["H", 1.0, 0.3333, 0.3214], ["Ga", 0.0092, 0.5113, 0.9964], ["Ga", 0.1684, 0.8456, 0.0088], ["Ga", 0.009, 0.0048, 0.9943], ["Ga", 0.1842, 0.335, 0.9995], ["Ga", 0.3449, 0.6671, 0.0012], ["Ga", 0.3354, 0.1851, 0.9993], ["Ga", 0.4834, 0.4819, 0.0], ["Ga", 0.6712, 0.8257, 0.9941], ["Ga", 0.5018, 0.9984, 0.9949], ["Ga", 0.6728, 0.3295, 0.9989], ["Ga", 0.8299, 0.6626, 0.0056], ["Ga", 0.8365, 0.1598, 0.9921], ["N", 0.1759, 0.677, 0.0119], ["N", 0.3394, 0.0131, 0.0117], ["N", 0.1631, 0.1624, 0.014], ["N", 0.3357, 0.5033, 0.0152], ["N", 0.5092, 0.8366, 0.0112], ["N", 0.51, 0.3332, 0.0138], ["N", 0.6585, 0.6554, 0.0118], ["N", 0.8373, 0.9937, 0.0096], ["N", 0.6697, 0.1621, 0.0109], ["N", 0.8402, 0.5, 0.0121], ["N", 0.995, 0.8338, 0.0133], ["N", 0.012, 0.3419, 0.0089], ["Ga", 0.1674, 0.6647, 0.0523], ["Ga", 0.3394, 0.0061, 0.052], ["Ga", 0.1653, 0.1658, 0.0522], ["Ga", 0.3331, 0.5, 0.0533], ["Ga", 0.5034, 0.8355, 0.0506], ["Ga", 0.5019, 0.3335, 0.0523], ["Ga", 0.663, 0.666, 0.0518], ["Ga", 0.8337, 0.9994, 0.0493], ["Ga", 0.6678, 0.1649, 0.0501], ["Ga", 0.8335, 0.4972, 0.0521], ["Ga", 0.9975, 0.8352, 0.0534], ["Ga", 0.001, 0.333, 0.0497], ["N", 0.0, 0.5, 0.065], ["N", 0.1667, 0.8333, 0.065], ["N", 0.0, 0.0, 0.065], ["N", 0.1667, 0.3333, 0.065], ["N", 0.3333, 0.6667, 0.065], ["N", 0.3333, 0.1667, 0.065], ["N", 0.5, 0.5, 0.065], ["N", 0.6667, 0.8333, 0.065], ["N", 0.5, 0.0, 0.065], ["N", 0.6667, 0.3333, 0.065], ["N", 0.8333, 0.6667, 0.065], ["N", 0.8333, 0.1667, 0.065], ["Ga", 0.0, 0.5, 0.1043], ["Ga", 0.1667, 0.8333, 0.1043], ["Ga", 0.0, 0.0, 0.1043], ["Ga", 0.1667, 0.3333, 0.1043], ["Ga", 0.3333, 0.6667, 0.1043], ["Ga", 0.3333, 0.1667, 0.1043], ["Ga", 0.5, 0.5, 0.1043], ["Ga", 0.6667, 0.8333, 0.1043], ["Ga", 0.5, 0.0, 0.1043], ["Ga", 0.6667, 0.3333, 0.1043], ["Ga", 0.8333, 0.6667, 0.1043], ["Ga", 0.8333, 0.1667, 0.1043], ["N", 0.1667, 0.6667, 0.1171], ["N", 0.3333, 1.0, 0.1171], ["N", 0.1667, 0.1667, 0.1171], ["N", 0.3333, 0.5, 0.1171], ["N", 0.5, 0.8333, 0.1171], ["N", 0.5, 0.3333, 0.1171], ["N", 0.6667, 0.6667, 0.1171], ["N", 0.8333, 1.0, 0.1171], ["N", 0.6667, 0.1667, 0.1171], ["N", 0.8333, 0.5, 0.1171], ["N", 0.0, 0.8333, 0.1171], ["N", 1.0, 0.3333, 0.1171], ["Ga", 0.1667, 0.6667, 0.1564], ["Ga", 0.3333, 1.0, 0.1564], ["Ga", 0.1667, 0.1667, 0.1564], ["Ga", 0.3333, 0.5, 0.1564], ["Ga", 0.5, 0.8333, 0.1564], ["Ga", 0.5, 0.3333, 0.1564], ["Ga", 0.6667, 0.6667, 0.1564], ["Ga", 0.8333, 1.0, 0.1564], ["Ga", 0.6667, 0.1667, 0.1564], ["Ga", 0.8333, 0.5, 0.1564], ["Ga", 0.0, 0.8333, 0.1564], ["Ga", 1.0, 0.3333, 0.1564], ["N", 0.0, 0.5, 0.1693], ["N", 0.1667, 0.8333, 0.1693], ["N", 0.0, 0.0, 0.1693], ["N", 0.1667, 0.3333, 0.1693], ["N", 0.3333, 0.6667, 0.1693], ["N", 0.3333, 0.1667, 0.1693], ["N", 0.5, 0.5, 0.1693], ["N", 0.6667, 0.8333, 0.1693], ["N", 0.5, 0.0, 0.1693], ["N", 0.6667, 0.3333, 0.1693], ["N", 0.8333, 0.6667, 0.1693], ["N", 0.8333, 0.1667, 0.1693], ["Ga", 0.0, 0.5, 0.2085], ["Ga", 0.1667, 0.8333, 0.2085], ["Ga", 0.0, 0.0, 0.2085], ["Ga", 0.1667, 0.3333, 0.2085], ["Ga", 0.3333, 0.6667, 0.2085], ["Ga", 0.3333, 0.1667, 0.2085], ["Ga", 0.5, 0.5, 0.2085], ["Ga", 0.6667, 0.8333, 0.2085], ["Ga", 0.5, 0.0, 0.2085], ["Ga", 0.6667, 0.3333, 0.2085], ["Ga", 0.8333, 0.6667, 0.2085], ["Ga", 0.8333, 0.1667, 0.2085], ["N", 0.1667, 0.6667, 0.2214], ["N", 0.3333, 1.0, 0.2214], ["N", 0.1667, 0.1667, 0.2214], ["N", 0.3333, 0.5, 0.2214], ["N", 0.5, 0.8333, 0.2214], ["N", 0.5, 0.3333, 0.2214], ["N", 0.6667, 0.6667, 0.2214], ["N", 0.8333, 1.0, 0.2214], ["N", 0.6667, 0.1667, 0.2214], ["N", 0.8333, 0.5, 0.2214], ["N", 0.0, 0.8333, 0.2214], ["N", 1.0, 0.3333, 0.2214], ["H", 0.3333, 1.0, 0.2419], ["H", 0.1667, 0.1667, 0.2419], ["H", 0.3333, 0.5, 0.2419], ["H", 0.5, 0.8333, 0.2419], ["H", 0.6667, 0.6667, 0.2419], ["H", 0.6667, 0.1667, 0.2419], ["H", 0.8333, 0.5, 0.2419], ["H", 0.0, 0.8333, 0.2419], ["H", 1.0, 0.3333, 0.2419], ["O", 0.1954, 0.2683, 0.7782], ["Er", 0.2042, 0.0777, 0.6822], ["Er", 0.5777, 0.1646, 0.934], ["Er", 0.8666, 0.8491, 0.9339], ["Ba", 0.6435, 0.7803, 0.6784], ["Ba", 0.2841, 0.3549, 0.7289], ["O", 0.2313, 0.7308, 0.9147], ["Ba", 0.5626, 0.8028, 0.7538], ["O", 0.0342, 0.568, 0.9603], ["O", 0.0978, 0.411, 0.7462], ["O", 0.9539, 0.7645, 0.8278], ["Er", 0.702, 0.7185, 0.6148], ["Er", 0.4891, 0.7107, 0.9321], ["O", 0.1823, 0.1401, 0.8458], ["O", 0.8922, 0.2116, 0.8545], ["O", 0.7653, 0.0346, 0.6613], ["N", 0.6156, 0.0689, 0.856], ["O", 0.6698, 0.6268, 0.7749], ["N", 0.2202, 0.865, 0.6034], ["O", 0.3312, 0.6463, 0.9639], ["Er", 0.9407, 0.191, 0.6821], ["O", 0.8274, 0.6394, 0.9244], ["O", 0.6228, 0.7165, 0.8319], ["N", 0.0361, 0.1207, 0.7146], ["O", 0.8101, 0.7113, 0.6498], ["N", 0.1687, 0.5089, 0.5905], ["N", 0.9054, 0.2012, 0.6007], ["O", 0.9253, 0.9995, 0.8227], ["N", 0.4595, 0.2671, 0.9224], ["O", 0.3604, 0.0162, 0.6682], ["Ba", 0.6158, 0.2099, 0.6945], ["O", 0.3103, 0.8036, 0.8417], ["O", 0.1133, 0.0011, 0.6445], ["Ba", 0.0039, 0.3441, 0.9355], ["O", 0.1651, 0.2768, 0.9035], ["O", 0.8282, 0.6305, 0.6007], ["Ba", 0.4742, 0.4351, 0.8022], ["O", 0.0291, 0.6095, 0.6437], ["N", 0.9081, 0.5791, 0.7533], ["N", 0.6109, 0.3309, 0.8355], ["Er", 0.0114, 0.4009, 0.6253], ["O", 0.6717, 0.3436, 0.9619], ["O", 0.0818, 0.6012, 0.8009], ["Er", 0.0608, 0.1264, 0.6179], ["Er", 0.3117, 0.8574, 0.7043], ["Er", 0.3428, 0.3799, 0.6417], ["Er", 0.7496, 0.3004, 0.8675], ["O", 0.8579, 0.257, 0.7159], ["N", 0.0604, 0.0015, 0.9575], ["Er", 0.7127, 0.1, 0.6229], ["O", 0.3314, 0.0818, 0.7942], ["Er", 0.9671, 0.9087, 0.7315], ["N", 0.8478, 0.9001, 0.8893], ["Er", 0.2424, 0.7712, 0.9552], ["O", 0.8023, 0.4888, 0.6988], ["O", 0.1426, 0.9166, 0.7117], ["Er", 0.3752, 0.8708, 0.8823], ["Er", 0.2461, 0.201, 0.9367], ["O", 0.938, 0.921, 0.5995], ["Er", 0.7388, 0.033, 0.8869], ["O", 0.3773, 0.6316, 0.7865], ["Er", 0.6487, 0.7158, 0.8766], ["Er", 0.4805, 0.1067, 0.829], ["N", 0.541, 0.8206, 0.8918], ["Er", 0.4069, 0.6832, 0.8279], ["Er", 0.0801, 0.6766, 0.8415], ["Er", 0.1382, 0.0861, 0.8006], ["Ba", 0.4253, 0.3179, 0.875], ["Er", 0.9918, 0.5036, 0.723], ["O", 0.6458, 0.8775, 0.6028], ["O", 0.9314, 0.2737, 0.792], ["Er", 0.4845, 0.1245, 0.7639], ["O", 0.7984, 0.9812, 0.774], ["N", 0.6712, 0.7668, 0.9576], ["Er", 0.35, 0.0658, 0.6237], ["O", 0.9503, 0.5158, 0.8719], ["O", 0.5351, 0.5676, 0.9087], ["Er", 0.0078, 0.6524, 0.9051], ["O", 0.3975, 0.7501, 0.6831], ["O", 0.6115, 0.1081, 0.7942], ["N", 0.297, 0.2242, 0.6063], ["N", 0.4524, 0.9697, 0.958], ["Er", 0.8143, 0.7985, 0.801], ["O", 0.7509, 0.7555, 0.7217], ["O", 0.7724, 0.2193, 0.9093], ["Er", 0.8227, 0.5196, 0.657], ["Er", 0.1132, 0.2874, 0.8606], ["Er", 0.6091, 0.4791, 0.9396], ["Er", 0.7948, 0.0957, 0.8142], ["Er", 0.0178, 0.7954, 0.6239], ["O", 0.0223, 0.8967, 0.7734], ["Er", 0.7181, 0.5526, 0.7373], ["O", 0.1831, 0.699, 0.7332], ["O", 0.4752, 0.9984, 0.7308], ["O", 0.5588, 0.3306, 0.7489], ["Er", 0.0079, 0.9315, 0.8588], ["Er", 0.1578, 0.4499, 0.7915], ["O", 0.4999, 0.5913, 0.6334], ["Ba", 0.3288, 0.7226, 0.6339], ["O", 0.1046, 0.8182, 0.8768], ["N", 0.5531, 0.1416, 0.5983], ["N", 0.5234, 0.0983, 0.8757], ["N", 0.2516, 0.4647, 0.8347], ["Ba", 0.8029, 0.4172, 0.7958], ["N", 0.1108, 0.3047, 0.6492], ["O", 0.3711, 0.2958, 0.6783], ["Er", 0.0996, 0.7406, 0.7687], ["N", 0.3379, 0.3392, 0.9726], ["O", 0.8014, 0.3127, 0.6467], ["Er", 0.9383, 0.1928, 0.7502]]}, "definitions": "The barrier for holes is the channel's valence edge less the insulator's, and that for electrons is the insulator's conduction edge less the channel's. By our own rule, the glass's valence edge passes over one filled level for every 20 anions, which in oxides usually puts it 0.2 to 0.7 eV under the highest, and with nitrogen can put it further. Its conduction edge passes over up to as many empty levels that are spread over fewer than ten atoms.", "run_times": ["r²SCAN and HSE06 on the channel's crystal in our DFT code (4 atoms): 11 s on 16 vCPUs (Intel Xeon).", "melt, quench and vibrations of the glass with PET-MAD, 6 runs (100 atoms): 1,430 to 2,429 s each on 4 vCPUs (AMD EPYC).", "r²SCAN relaxation of the glass in our DFT code, 6 runs (100 atoms): 231 to 863 s each on 16 vCPUs (Intel Xeon).", "levels of the glass in our DFT code, once with HSE06 and twice with dielectric-dependent PBE0, 6 runs (100 atoms): 412 to 909 s each on 16 vCPUs (Intel Xeon).", "melt and quench of the insulator on the channel with PET-MAD, 10 runs (278 atoms): 721 to 1,579 s each on 16 vCPUs (AMD EPYC, Intel Xeon).", "r²SCAN relaxation of the stack in our DFT code, 10 runs (368 atoms): 763 to 2,109 s each on 16 vCPUs (Intel Xeon)."]}